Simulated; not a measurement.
{"fragment": "Al(CH3)2Cl", "formula": "AlC2H6Cl", "covered_by": "F*, 24 in the cell, or 17.5 a nm²", "face": "γ-TiAl(110)", "about": "Part of a network of reactions for the thermal atomic layer deposition of TiAl on itself. The slab was cut from the crystal at rev-vdW-DF2's lattice (a = 2.808, c = 4.064 Å), and is 8.4 Å thick, with its lowest 57% of atoms held and Al outermost. Its indices are those of the usual four-atom cell, whose a is √2 times that one. In rev-vdW-DF2 it had the lowest surface energy, by only 1 to 3%, of 8 endings of 5 low-index faces that aren't polar, each in its smallest cell, at chemical potentials midway between those of the film's equilibria with its two neighbouring solids. In rev-vdW-DF2's tests of this slab with Cl, CO and an adatom, a finer k-mesh than the energies' moved an energy of adsorption by up to 0.02 eV (1.3%), a wider cell (where the site was the same) by 0.02 eV (1.4%), and more held layers by 0.09 eV (6.0%), where the percentages are of those energies' mean size. The film is taken to be this form of the crystal, though it may grow in another, or be amorphous. The clean slab has no moment in rev-vdW-DF2, but r²SCAN+rVV10 has a magnetic state that is 5 meV an atom lower, which isn't used.", "method": "Plane-wave PAW DFT in our DFT code. rev-vdW-DF2 made the structures and vibrations, from starts that learned potentials proposed, and r²SCAN+rVV10, optB88-vdW and RPBE are single points on those structures. optB88-vdW is close kin to rev-vdW-DF2, so their agreement shows little. RPBE has no dispersion, so it binds large fragments too weakly, to the slab and to each other. A star marks what is adsorbed. Energies are electronic, with no zero-point energy unless they say so. PET-MAD ran with D3 dispersion. The slab is Al48Ti36, with its lowest 48 atoms held, in a cell of 1.37 nm² by 27.5 Å, with a dipole correction. Its k-mesh is 2×2 shifted for structures and 3×3 for energies, which are extrapolated from a Gaussian smearing of 0.2 eV. Each energy had a search for lower electronic states. rev-vdW-DF2's also tested for a magnet, and the other methods have spin only where it found one. In a bond or a structure the slab's atoms are marked (s) and the layer's (l), and z is from the slab's highest atom under the layer alone. Atoms count as bonded within 1.22 times the sum of their covalent radii plus 0.1 Å, and hollows of different stacking aren't told apart. Wavenumbers are with the slab held still, so by the reduced mass the stretch of a bond to one of its atoms is too low, by up to about half where that atom is much the lighter. The layer is held still too, so the stretch of a heavy atom's bond to one of its light atoms can be several times too low. The layer's copies are spectators, and whatever the equation names is added to them. Every structure has that same count, which stay whole on the slab but are arranged anew, and its energy is taken against the layer alone, as its own search arranged it, which needn't be the lowest way. What is added can squeeze the spectators into the rest of a small cell, which can cost more than on a wide face at this coverage. Only a metal atom that is added, bare or in a complex, may bond to spectators, and not if one of its ligands is their like. Any other bond to one counts as another species, and so as another step. Whether such a layer would form, or last at a process's temperature, isn't tested here.", "the_layer_alone_in_rev-vdW-DF2": {"copies_by_their_bonds": {"F to 2 Al": 16, "F to 1 Al and 2 Ti": 8}, "copies_under_a_slab_atom": 2, "it_rebuilds_the_face": "It moves atoms of the slab by up to about 1.3 Å."}, "known_errors": ["Against 9 binding energies of H, O and small molecules on Ru, Rh and Ir, derived from measurements, the mean absolute error was 0.33 eV (29% of the mean size) in rev-vdW-DF2, 0.49 (43%) in r²SCAN+rVV10, 0.33 (29%) in optB88-vdW and 0.29 (25%) in RPBE. In rev-vdW-DF2, all of them were too strong. RPBE's error is mostly that of NH₃ and two alkanes, which it binds too weakly or not at all. In rev-vdW-DF2, 7 differences between them of over 0.2 eV (0.61 on average) were 25% off, and 100% had the right sign. So rev-vdW-DF2 missed our pass mark (0.2 eV and 25%, with differences under 50% off and 85% right in sign). Trends between faces are barely tested. No measured case had a halogen, a precursor or a large ligand, or was on Mo or a compound.", "In all 26 whole reactions that were checked against tabulated enthalpies (of metal halides, carbonyls and RuO₄), all four methods put the way from the gaseous precursor to the film too far uphill, by a mean 1.6 to 1.9 eV a molecule (47% to 57% of the mean size). Their spread doesn't show this error, and how it's shared among the steps is unknown.", "That check is of clean faces. Among spectators only two values were checked, water's binding among O on Ru and CO's barrier to burning among O on Rh (with 0.44 of a layer, against the measured 0.5), and the mean absolute error was 0.18 eV (20% of the mean size) in rev-vdW-DF2, 0.33 (37%) in r²SCAN+rVV10, 0.18 (21%) in optB88-vdW and 0.27 (30%) in RPBE. These are too few for a pass.", "A lower arrangement may exist. A fragment that is no step's reactant has seldom had such a start.", "Of 161 random states and tops on covered faces, a search twice as long from another seed found one lower by over 0.1 eV for 29 (18%), by 1.12 eV at most, and only a higher one for 25. It found one for 1 of the 2 that had none.", "In 14 random cases with no spin in the narrower cells, VASP's r²SCAN+rVV10 gave the saddles' heights over their two ends within 0.008 eV of this program's on average (1.0% of their mean size), and 0.04 eV at worst."], "search": "The learned potential PET-MAD relaxed 112 starts, and then 192 changes to the lowest. The starts brought the free molecule down onto the layer or into a hole in it, or took its poses from the clean face, so a lower form may lie behind a barrier. Some were set aside, as one of the slab's atoms left its site (44 starts); it broke up (4 starts); a spectator rose out of contact with the slab (1 start). Another learned potential relaxed the lowest again. DFT relaxed 7 of the proposed structures.", "reaction": "Al(CH3)2Cl(g) → Al(CH3)2Cl*", "its_energy_eV": {"covered": {"rev-vdW-DF2": -1.35, "r²SCAN+rVV10": -1.43, "optB88-vdW": -1.59, "RPBE": -0.72, "range": "0.87 eV, 68% of their mean size (0.24 eV without RPBE)", "signs": "agree"}, "clean": {"rev-vdW-DF2": -1.3, "r²SCAN+rVV10": -1.48, "optB88-vdW": -1.29, "RPBE": -0.5}}, "rise_from_the_clean_face_eV": {"rev-vdW-DF2": -0.04, "r²SCAN+rVV10": 0.05, "optB88-vdW": -0.3, "RPBE": -0.22, "range": "0.35 eV, 230% of their mean size (0.35 eV without RPBE)", "signs": "differ"}, "in_rev-vdW-DF2": {"bonded": "Al to 1 Al; Cl to 1 Al; Al to a spectator's F", "bonded_on_the_clean_face": "Al to 4 Al and 1 Ti; C to 1 Al; Cl to 1 Al", "bonds_to_the_slab_Å": {"Al1–Al(s)": [3.07], "Cl10–Al(s)": [2.43]}, "own_bonds_Å": {"Al1–C2": 1.95, "Al1–C6": 1.95, "Al1–Cl10": 2.33}, "bader_charge_e": 0.08, "bader_charges_e": {"Al1": 2.33, "C2": -0.73, "C6": -0.73, "Cl10": -0.81}, "work_function_eV": {"the_layer_alone": 4.82, "with_it": 4.62}, "wavenumbers_cm-1": "40 57 66 80 89 105 121 162 167 180 293 322 573 602 611 687 716 718 1198 1200 1398 1402 1406 1409 2935 2936 3003 3005 3008 3008", "to_the_nearest_spectators_Å": ["Al1–F(l) 1.86", "H8–F(l) 2.84", "Cl10–F(l) 3.02"], "structure_Å": "Al1 0.00 0.00 3.46; C2 -0.01 1.64 4.50; H3 0.72 1.61 5.32; H4 -1.00 1.82 4.96; H5 0.23 2.52 3.88; C6 -0.47 -1.81 3.99; H7 0.21 -2.20 4.77; H8 -0.42 -2.52 3.14; H9 -1.49 -1.86 4.41; Cl10 1.89 -0.04 2.10; Al(s) 0.18 0.27 0.40; F(l) -0.88 0.34 1.85; F(l) 0.94 -3.39 0.81; F(l) 0.64 2.06 0.34"}, "notes": ["Al(CH3)2Cl* is bound differently on the clean face (Al to 4 Al and 1 Ti; C to 1 Al; Cl to 1 Al), so the two faces' values are of unlike states."], "doubts": ["Some of these results are doubtful; see the notes after them."], "notes_on_the_results": {"doubts": ["Al(CH3)2Cl*, with the layer, moves an atom of the slab by about 1.5 Å, so it doesn't simply lie on the face as that was cut."]}, "run_times": ["a search for a fragment's layers with the learned potential PET-MAD (116 atoms): 7,707 s on 16 vCPUs (AMD EPYC).", "anneals by molecular dynamics, and relaxations with a learned potential, and not DFT (108 atoms): 77 s on one shared H100.", "relaxations with a learned potential, and not DFT, 2 runs (108 to 118 atoms): 2 s each on one shared H100.", "rev-vdW-DF2 relaxation of a slab in our DFT code, 12 runs (108 to 118 atoms): 70 to 1,720 s each on 16 vCPUs (AMD EPYC, Intel Xeon).", "rev-vdW-DF2 single point on a slab in our DFT code, with a search for lower electronic states, 4 runs (108 to 118 atoms): 22 to 1,550 s each on 16 vCPUs (AMD EPYC, Intel Xeon).", "a search for a fragment's poses with the learned potential PET-MAD (94 atoms): 450 s on 16 vCPUs (AMD EPYC).", "a search for a fragment's poses among spectators with the learned potential PET-MAD (118 atoms): 2,080 s on 16 vCPUs (AMD EPYC).", "r²SCAN+rVV10 single point on a slab in our DFT code, with a search for lower electronic states, 2 runs (108 to 118 atoms): 242 to 893 s each on 16 vCPUs (AMD EPYC, Intel Xeon).", "optB88-vdW single point on a slab in our DFT code, with a search for lower electronic states, 2 runs (108 to 118 atoms): 52 to 72 s each on 16 vCPUs (AMD EPYC).", "RPBE single point on a slab in our DFT code, with a search for lower electronic states, 2 runs (108 to 118 atoms): 73 to 151 s each on 16 vCPUs (Intel Xeon).", "rev-vdW-DF2 force constants of an adsorbate by finite differences in our DFT code, 2 runs (118 atoms): 603 to 1,419 s each on 16 vCPUs (AMD EPYC, Intel Xeon)."]}